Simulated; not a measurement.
{"formula": "CsNa2CrS4", "space_group": "I-42m", "property": "relaxed structure and formation energy", "method": {"name": "r²SCAN+rVV10", "program": "dft"}, "notes": ["A learned potential took the relaxation's first steps, and DFT finished it. No distortion of lower symmetry was looked for, except any that an order of spins or orbitals brings, so the crystal may be unstable against one.", "The hull is built from a list of measured and predicted phases of these elements, in the same method. Most of those were relaxed by a learned potential and then loosely by DFT, which in a few left the potential's cell as it was.", "In our tests the cohesive energies of 22 transition metals missed by 0.4 eV per atom on average, and a compound carries its elements' errors in proportion.", "Our list of phases has no other structure of this formula, so none was compared.", "Its gap is called direct or indirect in the zone of the magnetic cell, which is twice as large as the crystal's primitive cell and folds its bands.", "r²SCAN+rVV10 can choose the wrong magnetic order, or give one to a crystal that really has none."], "caution": "Some of these results are doubtful; see the notes after them.", "structure": {"cell": {"a": 7.101, "c": 8.597}, "sites": [["Cs", "2a", 0, 0, 0], ["Na", "4d", 0, 0.5, 0.25], ["Cr", "2b", 0, 0, 0.5], ["S", "8i", 0.173, 0.173, 0.3579]], "relaxed_in": "r²SCAN+rVV10", "before_relaxation": {"source": "a calculated one from the Alexandria database", "space_group": "I-42m", "cell": {"a": 7.179, "c": 8.841}, "sites": [["Cs", "2a", 0, 0, 0], ["Na", "4d", 0, 0.5, 0.25], ["Cr", "2b", 0, 0, 0.5], ["S", "8i", 0.1717, 0.1717, 0.3605]]}}, "values": {"formation_energy_eV_per_atom": -1.051, "energy_above_hull_meV_per_atom": 146, "cohesive_energy_eV_per_atom": 3.44, "band_gap_eV": 0.24, "gap_is_direct": false, "least_direct_gap_eV": 0.41, "density_g_per_cm3": 2.75, "volume_Å3_per_atom": 27.09, "magnetic_order": "antiferromagnetic", "kind_of_order_is_decided_in_this_method": true, "net_moment_μB_per_formula_unit": 0.0, "dimensions_of_bonding": 3, "is_polar": false, "nearest_neighbours_Å": {"Cr–S": 2.12, "Na–S": 2.79, "Cs–S": 3.5}, "neighbours": {"Cs": "8 S (4 at 3.50 and 4 at 3.53 Å) [CsS₈ triangular dodecahedron]", "Na": "4 S at 2.79 Å [NaS₄, with angles of 96 and 141°]", "Cr": "4 S at 2.12 Å [CrS₄ tetrahedron]", "S": "1 Cr at 2.12 Å, 2 Na at 2.79 Å and 2 Cs at 3.50 and 3.53 Å"}, "lowest_mixture_of_other_formulas": [{"formula": "NaCrS2", "space_group": "R-3m", "share_of_atoms": 0.5, "formation_energy_eV_per_atom": -1.278, "structure_is_from": "the Materials Project"}, {"formula": "Cs2S3", "space_group": "Cmc2_1", "share_of_atoms": 0.312, "formation_energy_eV_per_atom": -1.021, "structure_is_from": "the Materials Project"}, {"formula": "Na2S", "space_group": "Fm-3m", "share_of_atoms": 0.188, "formation_energy_eV_per_atom": -1.271, "structure_is_from": "the Materials Project"}], "energy_above_that_mixture_meV_per_atom": 146}, "notes_on_the_results": {"notes": ["Through its 4 S, Na shares corners with 4 Na (Na–S–Na 129°) and 4 Cr. Through its 4 S, Cr shares corners with 8 Na. That count leaves out Cs.", "The formation energy is relative to bcc Cs, bcc Na, antiferromagnetic bcc Cr and orthorhombic S₈.", "Calculated moments can open a gap as narrow as this crystal's in one that is really a metal, as r²SCAN's do in TaSe₂, though a real gap may also be wider."], "on_the_method": {"known_error": "On compounds with a large volume per atom in our tests, it missed measured formation enthalpies by 0.06 eV per atom and volumes by 1.7% on average. Its competing phases and elements may have used any of our builds. Put on one zero, their energies agreed within 0.13 meV per atom in nine of ten, but about one magnetic run in fifty ended in another state."}}, "run_times": {"relaxation_and_ground_state": ["The learned potential PET-OMat, first guess at the structure, which DFT may not use (8 atoms): 5 s on 4 vCPUs (AMD EPYC).", "r²SCAN+rVV10 single point, 6 runs (8 atoms): from 13 s (192 k-points, light settings) to 25 s (6×6×6 k-mesh, spin-polarised, light settings) on 4 vCPUs (Intel Xeon), summing to 2.0 min.", "r²SCAN+rVV10 single point, 8 runs (spin-polarised): from 4 s (16 atoms, 96 k-points, light settings) to 20 s (16 atoms, 108 k-points, light settings) on 16 vCPUs, summing to 1.7 min.", "r²SCAN+rVV10 relaxation, 2 runs (8 atoms, spin-polarised): 10 s (5×5×5 k-mesh, 5 steps) and 10 s (192 k-points, 2 steps) on 16 vCPUs (Intel Xeon).", "r²SCAN+rVV10 single point with band energies, 2 runs (16 atoms, 216 k-points, spin-polarised): 30 s (bands at 40 k-points) and 30 s (bands at 9 k-points) on 16 vCPUs (Intel Xeon).", "Together these used 57 vCPU-minutes."]}}